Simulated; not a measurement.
{"formula": "Pd2AuBi", "space_group": "Fm-3m", "property": "relaxed structure and formation energy", "method": {"name": "r²SCAN", "program": "dft", "known_error": "On compounds other than oxides and halides in our tests, it missed measured formation enthalpies by 0.06 eV per atom and volumes by 1.6% on average. Its competing phases and elements may have used any of our builds. Put on one zero, their energies agreed within 0.13 meV per atom in nine of ten, but about one magnetic run in fifty ended in another state."}, "notes": ["A learned potential took the relaxation's first steps, and DFT finished it. No distortion of lower symmetry was looked for, except any that an order of spins or orbitals brings, so the crystal may be unstable against one.", "The values with spin–orbit coupling rest on a further run, with no atom moved. All the others leave it out. In our tests on four compounds of Pb, formation energies lay 0.12 eV per atom below measured enthalpies on average without the coupling, and 0.03 below with it.", "The hull is built from a list of measured and predicted phases of these elements, in the same method. Most of those were relaxed by a learned potential and then loosely by DFT, which in a few left the potential's cell as it was.", "In our tests the cohesive energies of 22 transition metals missed by 0.4 eV per atom on average, and a compound carries its elements' errors in proportion.", "Without spin–orbit coupling, which lowers free atoms of Tl, Pb, Bi and Po, the cohesive energy is too high.", "The states at the Fermi level are averaged over about 0.1 eV.", "The formation energy is relative to fcc Pd (ferromagnetic in r²SCAN, unlike the real metal; the moments lower that metal by about 10 meV per Pd atom), fcc Au and rhombohedral Bi.", "Our list of phases has no other structure of this formula, so none was compared.", "The relaxed crystal is itself among the listed phases, one from the Materials Project."], "structure": {"cell": {"a": 6.631}, "sites": [["Pd", "8c", 0.25, 0.25, 0.25], ["Au", "4a", 0, 0, 0], ["Bi", "4b", 0.5, 0.5, 0.5]], "relaxed_in": "r²SCAN", "before_relaxation": {"source": "a calculated one from the Materials Project", "space_group": "Fm-3m", "cell": {"a": 6.634}, "sites": [["Pd", "8c", 0.25, 0.25, 0.25], ["Au", "4a", 0, 0, 0], ["Bi", "4b", 0.5, 0.5, 0.5]]}}, "values": {"formation_energy_eV_per_atom": -0.189, "energy_above_hull_meV_per_atom": 25, "cohesive_energy_eV_per_atom": 3.67, "band_gap_eV": 0.0, "states_at_fermi_level_per_eV_per_atom": 0.33, "unenhanced_sommerfeld_coefficient_mJ_per_K2_per_mol_of_atoms": 0.78, "density_g_per_cm3": 14.1, "volume_Å3_per_atom": 18.22, "magnetic_order": "none", "formation_energy_with_spin_orbit_eV_per_atom": -0.125, "band_gap_with_spin_orbit_eV": 0.0, "states_at_fermi_level_with_spin_orbit_per_eV_per_atom": 0.35, "dimensions_of_bonding": 3, "is_polar": false, "nearest_neighbours_Å": {"Pd–Au": 2.87, "Pd–Bi": 2.87}, "neighbours": {"Pd": "4 Bi at 2.87 Å, 4 Au at 2.87 Å and 6 Pd at 3.32 Å", "Au": "8 Pd at 2.87 Å and 6 Bi at 3.32 Å", "Bi": "8 Pd at 2.87 Å and 6 Au at 3.32 Å"}, "lowest_mixture_of_other_formulas": [{"formula": "Pd5Bi2", "space_group": "C2/m", "share_of_atoms": 0.365, "formation_energy_eV_per_atom": -0.256, "structure_is_from": "the Materials Project"}, {"formula": "Pd3Au8", "space_group": "C2/m", "share_of_atoms": 0.344, "formation_energy_eV_per_atom": -0.099, "structure_is_from": "Alexandria"}, {"formula": "PdBi", "space_group": "P6_3/mmc", "share_of_atoms": 0.292, "formation_energy_eV_per_atom": -0.298, "structure_is_from": "the Materials Project"}], "energy_above_that_mixture_meV_per_atom": 25}, "notes_on_the_results": {"notes": ["No lower state came from starting with parallel spins."]}, "run_times": {"relaxation_and_ground_state": ["r²SCAN single point, 4 runs (4 atoms): from 5 s (5×5×5 k-mesh, spin-polarised) to 6 s (432 k-points, spin-polarised, light settings) on 4 vCPUs (AMD EPYC), summing to 21 s.", "r²SCAN relaxation, 2 runs (4 atoms): 9 s (8×8×8 k-mesh, 4 steps) and 15 s (14×14×14 k-mesh, 3 steps) on 4 vCPUs (AMD EPYC).", "r²SCAN single point with band energies (4 atoms, 9×9×9 k-mesh, bands at 108 k-points): 8 s on 4 vCPUs (AMD EPYC).", "r²SCAN single point with density of states (4 atoms, 12×12×12 k-mesh): 11 s on 4 vCPUs (AMD EPYC).", "r²SCAN+SOC single point with density of states (4 atoms, 12×12×12 k-mesh): 10 s on 16 vCPUs (AMD EPYC).", "Together these used 6.9 vCPU-minutes."]}}